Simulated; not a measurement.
{"formula": "CaAg2SnF8", "space_group": "P2/m", "property": "infrared spectrum", "method": {"name": "r²SCAN, from the harmonic vibrations at Γ and the Born charges", "program": "dft", "known_error": "In our tests of r²SCAN on 200 measured infrared and Raman lines of 41 crystals, half of the frequencies were within 1.6% and nine in ten within 7%, soft ones worst, but no intensity was compared with a measurement."}, "notes": ["By symmetry, the optical modes are 8Ag + 7Bg, seen in Raman spectra alone; and 7Au + 11Bu, seen in infrared spectra alone.", "Only a few kinds of bond are examined in naming a mode's motion, so it may also stretch others.", "The lines are at their harmonic, transverse frequencies, and a negative one is imaginary. Stability away from Γ wasn't calculated. Intensities are areas, averaged over directions and for a mole of the formula as it's written. A relative one has the largest as 100, and is null where symmetry forbids the line. Brackets give the direction of the field that is absorbed. Only the main shares of the kinetic energy are given.", "The values leave out spin–orbit coupling.", "The remaining notes are on the crystal's structure and ground state.", "r²SCAN puts Cu's and Ag's filled d levels too high, so such a compound's gap is typically 1 to 2 eV too narrow, and can close."], "caution": "Some of these results are doubtful; see the notes after them.", "structure": {"cell": {"a": 4.16, "b": 7.267, "c": 5.762, "beta": 96.02}, "sites": [["Ag", "2i", 0, 0.2436, 0], ["Ca", "1g", 0.5, 0, 0.5], ["Sn", "1h", 0.5, 0.5, 0.5], ["F", "2m", 0.0295, 0, 0.2724], ["F", "2n", 0.0888, 0.5, 0.2952], ["F", "4o", 0.4119, 0.2863, 0.7035]], "relaxed_in": "r²SCAN", "starting_structure": "a calculated one from the Alexandria database"}, "values": {"infrared_active_lines": 18, "strongest_line_cm-1": null, "as_calculated_for_the_unstable_structure": {"strongest_line_cm-1": 318, "its_intensity_km_per_mol": 329, "total_intensity_km_per_mol": 2538, "highest_polar_longitudinal_frequency_cm-1": 591, "lines": [{"frequency_cm-1": -61, "symmetry": "Bu (⊥ b)", "relative_intensity": 38, "raman_active": false, "kinetic_energy": "Ca 49%, F 44%"}, {"frequency_cm-1": 19, "symmetry": "Bu (⊥ b)", "relative_intensity": 27, "raman_active": false, "kinetic_energy": "F 74%, Sn 16%", "motion": "bends SnF₆ groups"}, {"frequency_cm-1": 45, "symmetry": "Bg", "relative_intensity": null, "raman_active": true, "kinetic_energy": "Ag 99%"}, {"frequency_cm-1": 66, "symmetry": "Bu (⊥ b)", "relative_intensity": 3, "raman_active": false, "kinetic_energy": "Ag 52%, Sn 26%"}, {"frequency_cm-1": 81, "symmetry": "Bg", "relative_intensity": null, "raman_active": true, "kinetic_energy": "Ag 82%, F 18%"}, {"frequency_cm-1": 95, "symmetry": "Au (∥ b)", "relative_intensity": 1, "raman_active": false, "kinetic_energy": "Ag 53%, Sn 25%"}, {"frequency_cm-1": 97, "symmetry": "Bu (⊥ b)", "relative_intensity": 13, "raman_active": false, "kinetic_energy": "Sn 31%, F 31%, Ca 21%"}, {"frequency_cm-1": 102, "symmetry": "Ag", "relative_intensity": null, "raman_active": true, "kinetic_energy": "Ag 93%"}, {"frequency_cm-1": 119, "symmetry": "Bg", "relative_intensity": null, "raman_active": true, "kinetic_energy": "F 92%", "motion": "turns SnF₆ groups"}, {"frequency_cm-1": 123, "symmetry": "Bu (⊥ b)", "relative_intensity": 2, "raman_active": false, "kinetic_energy": "F 67%, Ca 25%"}, {"frequency_cm-1": 128, "symmetry": "Ag", "relative_intensity": null, "raman_active": true, "kinetic_energy": "F 100%", "motion": "turns SnF₆ groups"}, {"frequency_cm-1": 178, "symmetry": "Bu (⊥ b)", "relative_intensity": 48, "raman_active": false, "kinetic_energy": "F 46%, Ag 38%, Ca 16%", "motion": "stretches Ag–F"}, {"frequency_cm-1": 192, "symmetry": "Au (∥ b)", "relative_intensity": 12, "raman_active": false, "kinetic_energy": "F 97%", "motion": "bends SnF₆ groups"}, {"frequency_cm-1": 194, "symmetry": "Bg", "relative_intensity": null, "raman_active": true, "kinetic_energy": "F 94%", "motion": "stretches Ag–F"}, {"frequency_cm-1": 206, "symmetry": "Ag", "relative_intensity": null, "raman_active": true, "kinetic_energy": "F 96%"}, {"frequency_cm-1": 207, "symmetry": "Au (∥ b)", "relative_intensity": 71, "raman_active": false, "kinetic_energy": "Ca 64%, F 34%"}, {"frequency_cm-1": 223, "symmetry": "Bu (⊥ b)", "relative_intensity": 62, "raman_active": false, "kinetic_energy": "F 78%", "motion": "bends SnF₆ groups"}, {"frequency_cm-1": 226, "symmetry": "Bg", "relative_intensity": null, "raman_active": true, "kinetic_energy": "F 97%", "motion": "turns SnF₆ groups"}, {"frequency_cm-1": 253, "symmetry": "Bg", "relative_intensity": null, "raman_active": true, "kinetic_energy": "F 98%", "motion": "bends SnF₆ groups"}, {"frequency_cm-1": 253, "symmetry": "Au (∥ b)", "relative_intensity": 93, "raman_active": false, "kinetic_energy": "F 77%, Sn 17%", "motion": "stretches Ag–F"}, {"frequency_cm-1": 277, "symmetry": "Bu (⊥ b)", "relative_intensity": 46, "raman_active": false, "kinetic_energy": "F 72%, Sn 26%", "motion": "bends SnF₆ groups"}, {"frequency_cm-1": 297, "symmetry": "Au (∥ b)", "relative_intensity": 25, "raman_active": false, "kinetic_energy": "F 94%", "motion": "bends SnF₆ groups"}, {"frequency_cm-1": 306, "symmetry": "Ag", "relative_intensity": null, "raman_active": true, "kinetic_energy": "F 100%", "motion": "bends SnF₆ groups"}, {"frequency_cm-1": 318, "symmetry": "Bu (⊥ b)", "relative_intensity": 100, "raman_active": false, "kinetic_energy": "Ca 50%, F 50%"}, {"frequency_cm-1": 319, "symmetry": "Au (∥ b)", "relative_intensity": 5, "raman_active": false, "kinetic_energy": "F 75%", "motion": "bends SnF₆ groups"}, {"frequency_cm-1": 322, "symmetry": "Ag", "relative_intensity": null, "raman_active": true, "kinetic_energy": "F 100%", "motion": "bends SnF₆ groups"}, {"frequency_cm-1": 363, "symmetry": "Ag", "relative_intensity": null, "raman_active": true, "kinetic_energy": "F 98%", "motion": "stretches Ag–F"}, {"frequency_cm-1": 428, "symmetry": "Bg", "relative_intensity": null, "raman_active": true, "kinetic_energy": "F 100%", "motion": "stretches Sn–F antisymmetrically"}, {"frequency_cm-1": 455, "symmetry": "Ag", "relative_intensity": null, "raman_active": true, "kinetic_energy": "F 100%", "motion": "stretches Sn–F antisymmetrically"}, {"frequency_cm-1": 468, "symmetry": "Bu (⊥ b)", "relative_intensity": 70, "raman_active": false, "kinetic_energy": "F 86%", "motion": "stretches Sn–F antisymmetrically"}, {"frequency_cm-1": 533, "symmetry": "Au (∥ b)", "relative_intensity": 62, "raman_active": false, "kinetic_energy": "F 79%, Sn 21%", "motion": "stretches Sn–F antisymmetrically"}, {"frequency_cm-1": 544, "symmetry": "Ag", "relative_intensity": null, "raman_active": true, "kinetic_energy": "F 100%", "motion": "stretches Sn–F symmetrically"}, {"frequency_cm-1": 550, "symmetry": "Bu (⊥ b)", "relative_intensity": 93, "raman_active": false, "kinetic_energy": "F 81%, Sn 19%", "motion": "stretches Sn–F antisymmetrically"}]}}, "ground_state": {"method": "r²SCAN", "program": "dft", "energy_above_hull_meV_per_atom": 77, "magnetic_order": "none"}, "notes_on_the_results": {"notes": ["The second strongest line, at 550 cm⁻¹, is 93% as strong as the strongest, so a small error could make them change places. No line or strength counts as a value, since the structure is unstable.", "The Born charges, as means over directions and each element's atoms, are 1.34 for Ag, 2.45 for Ca, 3.87 for Sn and −1.13 for F. A line's dipole needn't follow from the mean Born charges, since their principal values run from 1.04 to 1.57 for Ag and from −1.45 to −0.86 for F.", "An imaginary frequency means that in r²SCAN the crystal would distort along that vibration. Moving the atoms along the vibration at 61i cm⁻¹ would lower the space group to Pm.", "The remaining notes are on the crystal's structure and ground state.", "The crystal's relaxation moved far from the starting structure."]}, "run_times": {"this_property": ["r²SCAN DFPT Γ-point phonons, permittivity and Born charges with their ground state (12 atoms, 90 k-points, further k-points of its own for the field's response): 34 s on 16 vCPUs (AMD EPYC)."]}}